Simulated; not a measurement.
{"formula": "CsV3[BP2O8(OH)2]2·2H2O", "space_group": "C2/m", "property": "effective masses", "method": {"name": "r²SCAN+U without spin–orbit coupling or phonons, as the bare bands' conductivity masses, averaged over each edge's carriers at 300 K", "program": "The DFT code and BoltzTraP2 26.3.1"}, "notes": ["A carrier's mass is the harmonic mean over directions.", "The distance to the next band is the least at one k-point, among the states within 0.1 eV of the edge.", "A density-of-states mass is that of one band with both spins which would hold as many carriers.", "The moments are held in their order, which a real crystal may have lost at 300 K. Another order, even of nearly the same energy, can halve or double a heavy mass.", "Values are capped at 50 mₑ. A heavier mass is only rough, and the interpolation's noise can make it far too light.", "These masses can depend strongly on the U, and with the same U two codes differed by a quarter in one of our tests. Real carriers in such a crystal may hop as small polarons, which are left out.", "Coordinates of k are in the reciprocal axes of the conventional cell.", "The remaining notes are on the crystal's structure and ground state.", "In our tests on oxides, the gap in r²SCAN with a U missed measured ones by 0.5 eV on average, and was about as often too wide as too narrow.", "r²SCAN+U can choose the wrong magnetic order, or give one to a crystal that really has none."], "caution": "Some of these results are doubtful; see the notes after them.", "values": {"electron_mass_mₑ": "over 50", "electron_masses_by_direction_mₑ": {"along b": 38, "at 19° from the normal to the bc plane": "over 50", "at 19° from c": "over 50"}, "electron_density_of_states_mass_mₑ": 9.6, "effective_density_of_conduction_states_at_300_K_per_cm3": 7.5e+20, "conduction_bottom_at": "Γ", "distance_to_the_next_conduction_band_of_its_spin_eV": 0.27, "distance_to_the_conduction_bottom_of_the_other_spin_eV": 1.28, "hole_mass_mₑ": 9.2, "hole_masses_by_direction_mₑ": {"along c": 3.2, "along b": "over 50", "normal to the bc plane": "over 50"}, "hole_density_of_states_mass_mₑ": 7.9, "effective_density_of_valence_states_at_300_K_per_cm3": 5.6e+20, "valence_top_at": "zone-boundary point k = (0, 0, 0.5)", "distance_to_the_next_valence_band_of_its_spin_eV": 0.0, "distance_to_the_valence_top_of_the_other_spin_eV": 1.92}, "structure": {"cell": {"a": 9.56, "b": 18.523, "c": 5.04, "beta": 110.51}, "sites": [["Cs", "2a", 0, 0, 0], ["V", "2d", 0, 0.5, 0.5], ["V", "4e", 0.25, 0.25, 0], ["H", "8j", 0.0281, 0.248, 0.2559], ["H", "8j", 0.1389, 0.459, 0.0315], ["B", "4h", 0, 0.1652, 0.5], ["P", "8j", 0.2143, 0.3605, 0.4793], ["O", "4i", 0.3492, 0, 0.0817], ["O", "8j", 0.0509, 0.2117, 0.7528], ["O", "8j", 0.117, 0.4275, 0.3742], ["O", "8j", 0.1238, 0.1174, 0.5049], ["O", "8j", 0.16, 0.2992, 0.2645], ["O", "8j", 0.2162, 0.3398, 0.7729]], "relaxed_in": "r²SCAN+U (U = 1 eV on V)", "starting_structure": "a calculated one from the Materials Project"}, "ground_state": {"method": "r²SCAN+U", "program": "dft", "energy_above_hull_meV_per_atom": 0, "magnetic_order": "ferromagnetic", "kind_of_order_is_decided_in_this_method": false}, "notes_on_the_results": {"notes": ["Electrons, whose edge lies at Γ: 38.3 mₑ along b, 79 at 19° from the normal to the bc plane and 140 at 19° from c, with a harmonic mean of 65. Their density-of-states mass, that of one band with both spins which would hold as many carriers as all their valleys do, is 9.61 mₑ. At the edge's own wavevector, the next band of its spin lies 0.37 eV higher. Among the states within 0.1 eV of the edge, that vertical distance falls to about 0.27 eV. The other spin's edge lies about 1.28 eV higher.", "Holes, whose edge lies at the zone-boundary point k = (0, 0, 0.5): 3.19 mₑ along c, 97 along b and 370 normal to the bc plane, with a harmonic mean of 9.19. Their density-of-states mass, that of one band with both spins which would hold as many carriers as all their valleys do, is 7.94 mₑ. At the edge's own wavevector, the next band of its spin lies 0.01 eV lower. Among the states within 0.1 eV of the edge, that vertical distance falls to zero. The other spin's edge lies about 1.92 eV lower.", "HSE06 puts the valence top at zone-boundary point k = (0, 1, 0.5), so the holes' masses may differ from these.", "The gap of these bands, 1.33 eV, is well under HSE06's, 2.96, but HSE06 can overstate the gaps of such compounds, so either may be the nearer.", "The remaining notes are on the crystal's structure and ground state.", "The magnetic order is undecided, since the lowest states are too close to rank with confidence.", "The gap depends on the order: in r²SCAN+U and on the same k-points, another state, with opposed spins and no net moment, has a gap that is 0.14 eV wider."], "on_the_method": {"known_error": "We have no test on magnets or on bands as narrow as its electrons' and holes', whose masses depend strongly on the functional and the U, and whose real carriers often hop as small polarons."}}, "run_times": {"this_property": ["r²SCAN+U single point with band energies, 4 runs (40 atoms, 108 k-points, spin-polarised): from 58 s (bands at 46 k-points) to 2.6 min (bands at 320 k-points) on 16 vCPUs (AMD EPYC), summing to 7.9 min.", "BoltzTraP2, band interpolation and Boltzmann transport (40 atoms, 6 bands, 199 irreducible k-points): 4 s on 4 vCPUs (AMD EPYC).", "Together these used 2.1 vCPU-hours."]}}